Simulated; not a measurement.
{"formula": "Ba5SrIn3", "space_group": "P6_3/mcm", "property": "plasma frequency and Fermi velocity", "method": {"name": "r²SCAN", "program": "The DFT code and BoltzTraP2 26.3.1", "known_error": "In our tests on 28 metals, its plasma frequencies missed the measured ones by 13% in the median and were mostly too high, most of all in the magnets Fe and FeSn, at 1.7 and 2.6 times the measured."}, "notes": ["BoltzTraP2 interpolated the bands from 1105 irreducible k-points. The sums over the Fermi surface are at 300 K, without spin–orbit coupling. The plasma frequency is Drude's, unscreened. All electrons are taken to have one mean free path λ, which isn't calculated. Correlations that make electrons heavier are left out."], "values": {"plasma_frequency_eV": 2.28, "rms_fermi_velocity_1e5_m_per_s": 2.74, "resistivity_times_mean_free_path_1e-16_ohm_m2": 27.7, "lowest_plasma_frequency_eV": 2.01, "highest_plasma_frequency_eV": 2.74, "resistivity_times_mean_free_path_along_best_axis_1e-16_ohm_m2": 19.8, "resistivity_times_mean_free_path_along_worst_axis_1e-16_ohm_m2": 34.7}, "structure": {"cell": {"a": 10.371, "c": 8.199}, "sites": [["Ba", "4d", "1/3", "2/3", 0], ["Ba", "6g", 0.3317, 0, 0.25], ["Sr", "2b", 0, 0, 0], ["In", "6g", 0.6697, 0, 0.25]], "relaxed_in": "r²SCAN", "starting_structure": "a calculated one from the Alexandria database"}, "ground_state": {"method": "r²SCAN", "program": "dft", "energy_above_hull_meV_per_atom": 39, "magnetic_order": "none"}, "notes_on_the_results": {"notes": ["The plasma frequency is 2.01 eV in the ab plane and 2.74 along c, with a root mean square of 2.28. On their own k-mesh, these sums have 1.12 states per eV and atom at the Fermi level.", "The resistivity times λ is 34.7 × 10⁻¹⁶ Ω m² in the ab plane and 19.8 along c, with a harmonic mean of 27.7."]}, "run_times": {"this_property": ["r²SCAN single point with band energies, 11 runs (18 atoms, 80 k-points): from 13 s (bands at 20 k-points) to 1.9 min (bands at 1,105 k-points) on 16 vCPUs (AMD EPYC), summing to 9.2 min.", "BoltzTraP2, band interpolation and Boltzmann transport, 6 runs (18 atoms): from 3 s (12 bands, 20 irreducible k-points) to 19 s (13 bands, 1,105 irreducible k-points) on 4 vCPUs (AMD EPYC), summing to 38 s.", "Together these used 2.5 vCPU-hours."]}}